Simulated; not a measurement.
{"formula": "AgAlSiO4", "space_group": "I-4", "property": "band gap under pressure", "method": {"name": "r²SCAN, from cells of slightly less and more volume with the shape and atoms relaxed, at 0 K", "program": "dft", "known_error": "In our tests of r²SCAN on nine mostly stiff crystals without moments, the gap's dE/d ln V was on average 1.0 eV from the measured one and its dE/dP 7 meV per GPa, though a soft crystal's error per GPa can be many times that."}, "notes": ["The remaining notes are on the crystal's structure and ground state.", "r²SCAN puts Cu's and Ag's filled d levels too high, so such a compound's gap is typically 0.8 to 1.5 eV too narrow, and can close."], "caution": "Some of these results are doubtful; see the notes after them.", "values": {"gap_slope_with_pressure_meV_per_GPa": -5.2, "gap_slope_with_log_volume_eV": 0.46, "least_direct_gap_slope_with_log_volume_eV": -0.52, "hydrostatic_bulk_modulus_GPa": 87.4}, "structure": {"cell": {"a": 4.991, "c": 7.614}, "sites": [["Ag", "2a", 0, 0, 0], ["Al", "2b", 0, 0, 0.5], ["Si", "2c", 0, 0.5, 0.25], ["O", "8g", 0.1246, 0.2633, 0.3716]], "relaxed_in": "r²SCAN", "starting_structure": "a calculated one from the Alexandria database"}, "ground_state": {"method": "r²SCAN", "program": "dft", "energy_above_hull_meV_per_atom": 30, "band_gap_eV": 2.74, "magnetic_order": "none"}, "notes_on_the_results": {"notes": ["With 2% less and more volume (steps of 0.02 in ln V), and the shape and atoms relaxed, the pressure changes by +1.82 and −1.67 GPa, which is a bulk modulus of 87.4 GPa. Each 1% of volume changes a by 0.36% and c by 0.28%.", "The r²SCAN gap changes by −9 meV when squeezed and by +9 meV when stretched, so dE/d ln V is 0.46 eV and dE/dP is −5.2 meV per GPa.", "The least direct gap changes by +12 meV when squeezed and by −8 meV when stretched, so its dE/d ln V is −0.52 eV and its dE/dP is 5.9 meV per GPa.", "A slope of under 1 eV in the volume is within the method's error, so even its sign is unsure."]}, "run_times": {"this_property": ["r²SCAN relaxation in a fixed cell, 5 runs (7 atoms, 432 k-points): from 6 s (2 steps) to 10 s (5 steps) on 16 vCPUs (AMD EPYC), summing to 38 s.", "r²SCAN single point with band energies, 3 runs (7 atoms, 5×5×5 k-mesh, bands at 43 k-points): 8 s each on 4 vCPUs (AMD EPYC), summing to 24 s.", "Together these used 12 vCPU-minutes."]}}